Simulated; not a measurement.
{"formula": "TlPuF4", "space_group": "P4/mmm", "property": "Bader charges", "method": {"name": "r²SCAN+U (U = 1 eV on Pu), with Bader's analysis of the density", "program": "our DFT code", "known_error": "In our tests on over 100 crystals, our DFT code's and VASP's mean charges of an element differed by 0.01 e in the median, and by about 0.3 e at most, in perchlorates, where our DFT code's match a calculation with all the electrons."}, "notes": ["A Bader charge is not an oxidation state: in a salt it's usually smaller, and in an alloy it also counts how the atoms share the space.", "Our own script averages the atoms' charges, and gives any maximum of the density on a bond between two like atoms of a non-metal or metalloid to those atoms.", "The values leave out spin–orbit coupling.", "The remaining notes are on the crystal's structure and ground state.", "An order of f orbitals can distort a crystal far more here than it really does.", "With spin–orbit coupling a gap in r²SCAN+U is usually too narrow, so it needn't be nearer the real one than the gap without.", "r²SCAN+U can choose the wrong magnetic order, or give one to a crystal that really has none."], "caution": "The crystal's structure or ground state is in some doubt; see the notes after the results.", "values": {"mean_charges_e": {"Tl": 0.89, "Pu": 2.35, "F": -0.81}, "mean_basin_volumes_Å3": {"Tl": 29.0, "Pu": 18.1, "F": 14.6}}, "structure": {"cell": {"a": 4.024, "c": 6.603}, "sites": [["Tl", "1a", 0, 0, 0], ["Pu", "1d", 0.5, 0.5, 0.5], ["F", "4i", 0, 0.5, 0.301]], "relaxed_in": "r²SCAN+U (U = 1 eV on Pu)", "starting_structure": "a calculated one, made by putting other elements into a structure from the Materials Project or the Crystallography Open Database and relaxing it with the learned potential PET-OMat"}, "ground_state": {"method": "r²SCAN+U", "program": "our DFT code", "energy_above_hull_meV_per_atom": 32, "magnetic_order": "antiferromagnetic"}, "notes_on_the_results": {"notes": ["The remaining notes are on the crystal's structure and ground state.", "The ground state's moments on plutonium are the spins alone, without the orbital moments that spin–orbit coupling brings. The real moments on plutonium, and their order, may be quite different, or they may vanish.", "An order of the f orbitals strains the crystal by up to 1.3% and shifts atoms by up to 0.05 Å, which is averaged out in the structure that is given."]}, "run_times": {"this_property": ["Our DFT code, r²SCAN+U single point with Bader charges (12 atoms, 192 k-points, spin-polarised): 29 s on 16 vCPUs (AMD EPYC)."]}}